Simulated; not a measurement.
{"formula": "HfIrPdIn", "space_group": "F-43m", "property": "relaxed structure and formation energy", "method": {"name": "r²SCAN", "program": "dft", "known_error": "On alloys and other crystals with few anions or none in our tests, it missed measured formation enthalpies by 0.05 eV per atom and volumes by 1.5% on average. Its competing phases and elements may have used any of our builds. Put on one zero, their energies agreed within 0.13 meV per atom in nine of ten, but about one magnetic run in fifty ended in another state."}, "notes": ["A learned potential took the relaxation's first steps, and DFT finished it. No distortion of lower symmetry was looked for, except any that an order of spins or orbitals brings, so the crystal may be unstable against one.", "The values with spin–orbit coupling rest on a further run, with no atom moved. All the others leave it out.", "The hull is built from a list of measured and predicted phases of these elements, in the same method. Most of those were relaxed by a learned potential and then loosely by DFT, which in a few left the potential's cell as it was.", "In our tests the cohesive energies of 22 transition metals missed by 0.4 eV per atom on average, and a compound carries its elements' errors in proportion.", "The states at the Fermi level are averaged over about 0.1 eV.", "Our list of phases has no other structure of this formula, so none was compared."], "values": {"formation_energy_eV_per_atom": -0.735, "energy_above_hull_meV_per_atom": 81, "cohesive_energy_eV_per_atom": 5.73, "band_gap_eV": 0.0, "states_at_fermi_level_per_eV_per_atom": 0.56, "unenhanced_sommerfeld_coefficient_mJ_per_K2_per_mol_of_atoms": 1.33, "density_g_per_cm3": 14.23, "volume_Å3_per_atom": 17.27, "magnetic_order": "none", "formation_energy_with_spin_orbit_eV_per_atom": -0.73, "band_gap_with_spin_orbit_eV": 0.0, "states_at_fermi_level_with_spin_orbit_per_eV_per_atom": 0.55, "dimensions_of_bonding": 3, "is_polar": false, "nearest_neighbours_Å": {"Hf–Ir": 2.82, "Hf–Pd": 2.82, "Ir–In": 2.82}, "neighbours": {"Hf": "4 Ir at 2.82 Å, 4 Pd at 2.82 Å and 6 In at 3.26 Å", "Ir": "4 In at 2.82 Å, 4 Hf at 2.82 Å and 6 Pd at 3.26 Å", "Pd": "4 Hf at 2.82 Å, 4 In at 2.82 Å and 6 Ir at 3.26 Å", "In": "4 Ir at 2.82 Å, 4 Pd at 2.82 Å and 6 Hf at 3.26 Å"}, "lowest_mixture_of_other_formulas": [{"formula": "Pd2In3", "space_group": "P-3m1", "share_of_atoms": 0.417, "formation_energy_eV_per_atom": -0.556, "structure_is_from": "the Materials Project"}, {"formula": "HfIr", "space_group": "Cmcm", "share_of_atoms": 0.389, "formation_energy_eV_per_atom": -1.053, "structure_is_by_analogy": true}, {"formula": "HfPd3", "space_group": "P6_3/mmc", "share_of_atoms": 0.111, "formation_energy_eV_per_atom": -0.881, "structure_is_from": "the Materials Project"}, {"formula": "HfIr2", "space_group": "I4_1/amd", "share_of_atoms": 0.083, "formation_energy_eV_per_atom": -0.923, "structure_is_from": "OQMD"}], "energy_above_that_mixture_meV_per_atom": 81}, "structure": {"cell": {"a": 6.513}, "sites": [["Hf", "4a", 0, 0, 0], ["Ir", "4c", 0.25, 0.25, 0.25], ["Pd", "4d", 0.75, 0.75, 0.75], ["In", "4b", 0.5, 0.5, 0.5]], "relaxed_in": "r²SCAN", "before_relaxation": {"source": "a calculated one from the Alexandria database", "space_group": "F-43m", "cell": {"a": 6.554}, "sites": [["Hf", "4a", 0, 0, 0], ["Ir", "4c", 0.25, 0.25, 0.25], ["Pd", "4d", 0.75, 0.75, 0.75], ["In", "4b", 0.5, 0.5, 0.5]]}}, "notes_on_the_results": {"notes": ["The formation energy is relative to hcp Hf, fcc Ir, fcc Pd (ferromagnetic in r²SCAN, unlike the real metal; the moments lower that metal by about 10 meV per Pd atom) and tetragonal In.", "No lower state came from starting with parallel or opposed spins."]}, "run_times": {"relaxation_and_ground_state": ["The learned potential PET-MAD, first guess at the structure, which DFT may not use (4 atoms): 15 s on 4 vCPUs (AMD EPYC).", "r²SCAN single point, 7 runs: from 5 s (4 atoms, 5×5×5 k-mesh, spin-polarised) to 18 s (8 atoms, 256 k-points, spin-polarised, light settings) on 4 vCPUs (AMD EPYC), summing to 68 s.", "r²SCAN relaxation, 2 runs (4 atoms, 4 steps): 7 s (8×8×8 k-mesh) and 20 s (15×15×15 k-mesh) on 4 vCPUs (AMD EPYC).", "r²SCAN single point with band energies (4 atoms, 9×9×9 k-mesh, bands at 108 k-points): 10 s on 4 vCPUs (AMD EPYC).", "r²SCAN single point with density of states (4 atoms, 2,000 k-points): 13 s on 4 vCPUs (AMD EPYC).", "r²SCAN+SOC single point with density of states (4 atoms, 2,000 k-points): 14 s on 16 vCPUs (AMD EPYC).", "Together these used 13 vCPU-minutes."]}}